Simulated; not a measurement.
{"formula": "BP", "space_group": "F-43m", "property": "the electronic and static permittivities, Born charges and optical vibrations at Γ", "method": {"name": "the dielectric response, starting from the crystal as relaxed in PBE0", "program": "our DFT code", "run_in": "PBE0", "by_quantity": ["birefringence: PBE0, of the electrons alone, at long wavelengths; in size", "refractive index: PBE0, of the electrons alone, at long wavelengths"], "in_general": "Perturbation theory gives the electronic permittivity and, except in most magnets, the Born charges. Where it can't take the ground state's functional, another stands in. Harmonic vibrations give the ions' part. Against measurements, r²SCAN's electronic permittivity was typically 5% off (HSE06's 2%), at worst 31% high or 66% low, and the top frequency 3%. Across 120 crystals, r²SCAN's static permittivity was typically 4% off below 20, and 21% above. Our DFT code gives the electrons' response and force constants. A repeat uses VASP. Our own scripts take slopes where runs give only forces or Berry phases, impose symmetry and sum rules, find the modes, and apply Gonze and Lee's formulas.", "caveats": ["Our DFT code calculated the response to a field and the vibrations at Γ by perturbation theory in PBE0, for the relaxed crystal. The field's k-mesh was a little too coarse. So the response is corrected by two thirds of the change that r²SCAN shows from that mesh to a converged one, since HSE06's electronic permittivity changed by about that share in our tests."]}, "structure": {"cell": {"a": 4.524}, "sites": [["B", "4a", 0, 0, 0], ["P", "4c", 0.25, 0.25, 0.25]], "relaxed_in": "PBE0", "starting_structure": "a measured one from the Crystallography Open Database"}, "values": {"electronic_permittivity": 8.26, "static_permittivity": 8.3, "refractive_index": 2.874, "birefringence": 0, "lowest_optical_vibration_at_Γ_in_cm⁻¹": 846, "highest_vibration_at_Γ_without_the_longitudinal_shift_in_cm⁻¹": 846, "highest_vibration_at_Γ_with_the_longitudinal_shift_in_cm⁻¹": 851}, "notes_on_the_results": {"notes": ["Our DFT code calculated the response to a field and the vibrations at Γ by perturbation theory in PBE0, for the relaxed crystal. The field's k-mesh was a little too coarse. So the response is corrected by two thirds of the change that r²SCAN shows from that mesh to a converged one, since HSE06's electronic permittivity changed by about that share in our tests. Uncorrected, its mean is 8.12.", "Electronic permittivity ε∞, with the ions held: 8.26. Well below the gap and above the vibrations, the mean gives a refractive index of 2.874.", "Born charges in e, as means over directions: B −0.48, P +0.48.", "Static permittivity, with the ions free and the cell held: 8.34. The ions' part comes from the vibration at 846 cm⁻¹, whose kinetic energy is 74% B and 26% P.", "Optical vibrations at Γ, without the longitudinal shift, in cm⁻¹: 846* (×3). Those marked * are infrared-active. With the field that a long polar wave brings, the highest frequency in any direction is 851 cm⁻¹."]}, "run_times": {"this_calculation": ["Our DFT code, PBE0 DFPT Γ-point phonons with their ground state (2 atoms, 7×7×7 k-mesh): 8 s on 16 vCPUs (Intel Xeon).", "Our DFT code, PBE0 single point (2 atoms, 5×5×5 k-mesh): 2 s on 16 vCPUs (Intel Xeon).", "Our DFT code, PBE0 DFPT permittivity and Born charges with their ground state, 2 runs (2 atoms): 6 s (432 k-points) and 9 s (5×5×5 k-mesh) on 16 vCPUs (Intel Xeon).", "Our DFT code, r²SCAN DFPT permittivity and Born charges with their ground state, 2 runs (2 atoms): 3 s (432 k-points) and 8 s (7×7×7 k-mesh, 8×8×8 k-mesh for the field's response in a reduced basis) on 4 vCPUs (Intel Xeon).", "Together these used 7.4 vCPU-minutes."]}}